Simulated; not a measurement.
{"formula": "CuS2F", "space_group": "C222_1", "property": "Bader charges", "method": {"name": "r²SCAN+rVV10, with Bader's analysis of the density", "program": "our DFT code", "known_error": "In our tests on over 100 crystals, our DFT code's and VASP's mean charges of an element differed by 0.01 e in the median, and by about 0.3 e at most, in perchlorates, where our DFT code's match a calculation with all the electrons."}, "notes": ["A Bader charge is not an oxidation state: in a salt it's usually smaller, and in an alloy it also counts how the atoms share the space.", "Our own script averages the atoms' charges, and gives any maximum of the density on a bond between two like atoms of a non-metal or metalloid to those atoms.", "Electrons between the atoms, as in an electride, count as an atom's unless the density has a maximum there."], "caution": "The crystal's structure or ground state is in some doubt; see the notes after the results.", "values": {"mean_charges_e": {"Cu": 0.91, "S": -0.08, "F": -0.74}, "mean_basin_volumes_Å3": {"Cu": 10.4, "S": 19.7, "F": 13.0}}, "structure": {"cell": {"a": 7.384, "b": 6.614, "c": 5.152}, "sites": [["Cu", "4a", 0.1818, 0, 0], ["S", "8c", 0.1278, 0.3584, 0.7884], ["F", "4b", 0, 0.0987, 0.25]], "relaxed_in": "r²SCAN+rVV10", "starting_structure": "a calculated one from the Alexandria database"}, "ground_state": {"method": "r²SCAN+rVV10", "program": "our DFT code", "energy_above_hull_meV_per_atom": 36, "magnetic_order": "none"}, "notes_on_the_results": {"notes": ["The remaining notes are on the crystal's structure and ground state.", "The crystal's strongest bonds, judged by their lengths, formed layers before its relaxation, and now form a three-dimensional network."]}, "run_times": {"this_property": ["Our DFT code, r²SCAN+rVV10 single point with Bader charges (8 atoms, 700 k-points): 47 s on 4 vCPUs (AMD EPYC)."]}}